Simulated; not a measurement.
{"step": "Pt(CH3)2(CO)2* → Pt(CH3)2(CO)* + CO*", "face": "Pt(111)", "about": "Part of a network of reactions for the thermal atomic layer deposition of Pt on itself. The slab was cut from the crystal at rev-vdW-DF2's lattice (a = 3.954 Å), and is 6.8 Å thick, with its lowest 50% of atoms held. In rev-vdW-DF2's tests of this slab with Cl, CO and an adatom, a finer k-mesh than the energies' moved an energy of adsorption by up to 0.02 eV (1.5%), a wider cell (where the site was the same) by 0.03 eV (1.7%), and more held layers by 0.04 eV (2.7%), where the percentages are of those energies' mean size.", "method": "Plane-wave PAW DFT in our DFT code. rev-vdW-DF2 made the structures and vibrations, from starts that learned potentials proposed, and r²SCAN+rVV10, optB88-vdW and RPBE are single points on those structures. optB88-vdW is close kin to rev-vdW-DF2, so their agreement shows little, and RPBE has no dispersion, so it binds large fragments too weakly. A star marks what is adsorbed. Each fragment is alone in its cell on a clean face, where a film that grows is crowded and rough. Energies are electronic, with no zero-point energy unless they say so. The slab is Pt76, with its lowest 38 atoms held, in a cell of 1.29 nm² by 25 Å, with a dipole correction. Its k-mesh is 2×2 shifted for structures and 3×3 shifted for energies, which are extrapolated from a Gaussian smearing of 0.2 eV. Each energy had a search for lower electronic states. rev-vdW-DF2's also tested for a magnet, and the other methods have spin only where it found one. Wavenumbers are with the slab held still, so by the reduced mass the stretch of a bond to one of its atoms is too low, by up to about half where that atom is much the lighter. Reactants and products are each at their lowest found, and apart, from runs that aren't among those timed here. For a metal complex that any cycle doses, a whole silane, H2, O2, O3 and N2O, that is only among the forms in which it lands from the gas. Free molecules and solids were relaxed in rev-vdW-DF2 too, in cells and meshes of their own, and each method has one cutoff for them and the slab. Atoms count as bonded within 1.22 times the sum of their covalent radii plus 0.1 Å, and hollows of different stacking aren't told apart.", "search": "The learned potential PET-MAD began 18 scans and 40 guesses with the bonds half made, and refined the lowest, which it also tried at 24 other places. Another learned potential climbed from 32 copies of the lowest tops. DFT tried 3 of the lowest paths, and a lower one may exist. Moves between sites and conformers are taken to be faster than the step. One calculator jumped between all these structures, which is the likely cause of any warning on its trajectory's energy.", "known_errors": ["Against 15 barriers of small molecules on Ru, Rh, Ir and NiAl, derived from measurements (three are those of functionals that match molecular beams, one of them RPBE), the mean absolute error was 0.41 eV (46% of the mean size) in rev-vdW-DF2, 0.50 (55%) in r²SCAN+rVV10, 0.35 (39%) in optB88-vdW and 0.16 (18%) in RPBE. On average rev-vdW-DF2 put the 7 from the gas 0.56 eV (77%) too low, the 5 splittings on the surface 0.29 eV (31%) too low and the 3 recombinations 0.28 eV (22%) too high. In rev-vdW-DF2, 29 differences between them of over 0.2 eV (0.87 on average) were 58% off, and 86% had the right sign. So rev-vdW-DF2 missed our pass mark (0.2 eV and 25%, with differences under 50% off and 85% right in sign). RPBE met it. Trends between faces are barely tested. No measured case had a halogen, a precursor or a large ligand, or was on Mo or a silicide.", "In all 26 whole reactions that were checked against tabulated enthalpies (of metal halides, carbonyls and RuO₄), all four methods put the way from the gaseous precursor to the film too far uphill, by a mean 1.6 to 1.9 eV a molecule (47% to 57% of the mean size). Their spread doesn't show this error, and how it's shared among the steps is unknown.", "A random 162 steps were searched again on PET-MAD alone, about three times as hard and from another seed. In rev-vdW-DF2 its top was over 0.1 eV lower (about 14% of a typical barrier) in 24, and that much higher in 11. Only 10 of the lower ones were converged saddles that lead to the products, and those were at most 0.5 eV lower.", "As a test of the program alone, VASP made r²SCAN+rVV10 single points on the same structures for 1099 steps of smaller fragments without spin. Its barriers differed from our DFT code's by a mean 0.004 eV (0.6% of their mean size), and by at most 0.03."], "outcome": "The top is a saddle that was converged on DFT's forces, with a negative curvature along its mode. DFT relaxations from its two sides gave the structures before and after it. Those could stop at 0.05 eV/Å, so either may be a shelf and no true minimum.", "top_above_the_reactants_eV": {"rev-vdW-DF2": 0.1, "r²SCAN+rVV10": 0.07, "optB88-vdW": 0.11, "RPBE": 0.09, "range": "0.04 eV, of values near zero (0.04 eV without RPBE)"}, "top_above_the_free_molecule_eV": {"rev-vdW-DF2": -2.64, "r²SCAN+rVV10": -3.16, "optB88-vdW": -2.63, "RPBE": -1.02, "range": "2.14 eV, 91% of their mean size (0.53 eV without RPBE)", "signs": "agree"}, "reaction_energy_eV": {"rev-vdW-DF2": -0.3, "r²SCAN+rVV10": -0.38, "optB88-vdW": -0.23, "RPBE": -0.32, "range": "0.15 eV, 49% of their mean size (0.15 eV without RPBE)", "signs": "agree"}, "rates": {"about": "By transition-state theory, at kT/h over the highest in free energy of the top and the two sides, with no tunnelling, diffusion or count of equivalent paths. Where two fragments meet, a constant is per site, and is to be multiplied by both coverages. The adsorbate's atoms vibrate harmonically on a rigid slab, with imaginary modes and those under 50 cm⁻¹ raised to that, which understates the entropy of what is loosely bound.", "°C": [200, 300, 400], "forward": {"rev-vdW-DF2_zero_point_change_to_the_top_eV": -0.02, "rev-vdW-DF2_prefactor_over_the_top_at_300_°C_per_s": "1.1e+13", "log10_rate_constant_per_s": {"rev-vdW-DF2": [12.1, 12.3, 12.5], "r²SCAN+rVV10": [12.5, 12.7, 12.7], "optB88-vdW": [12.0, 12.2, 12.4], "RPBE": [12.3, 12.5, 12.6], "range": [0.5, 0.5, 0.3], "range_without_RPBE": [0.5, 0.5, 0.3]}}, "backward": {"rev-vdW-DF2_zero_point_change_to_the_top_eV": 0.02, "rev-vdW-DF2_prefactor_over_the_top_at_300_°C_per_s": "8.7e+12", "log10_rate_constant_per_s": {"rev-vdW-DF2": [8.4, 9.2, 9.7], "r²SCAN+rVV10": [8.0, 8.8, 9.4], "optB88-vdW": [9.1, 9.7, 10.2], "RPBE": [8.4, 9.2, 9.7], "range": [1.1, 0.9, 0.8], "range_without_RPBE": [1.1, 0.9, 0.8]}}, "from_the_gas": {"about": "Of an ideal gas that is trapped at every collision, and then either leaves or takes this step, on 15 sites a nm².", "collisions_per_site_and_s_at_10_Pa": [4800.0, 4400.0, 4000.0], "log10_chance_per_collision": {"rev-vdW-DF2": [0.0, 0.0, 0.0], "r²SCAN+rVV10": [0.0, 0.0, 0.0], "optB88-vdW": [0.0, 0.0, 0.0], "RPBE": [0.0, 0.0, 0.0], "range": [0.0, 0.0, 0.0], "range_without_RPBE": [0.0, 0.0, 0.0]}}}, "in_rev-vdW-DF2": {"apart": {"Pt(CH3)2(CO)2*": "Pt to 4 Pt; C to 1 Pt (×2)", "Pt(CH3)2(CO)*": "Pt to 3 Pt; C to 1 Pt", "CO*": "C to 3 Pt"}, "along_the_path": {"before": {"eV_against_the_top_on_the_structures_mesh": -0.11, "parting_Pt1–C10_Å": 2.1, "bonded": "Pt to 4 Pt; C to 1 Pt (×2)"}, "top": {"eV_against_the_top_on_the_structures_mesh": 0.0, "parting_Pt1–C10_Å": 2.56, "bonded": "Pt to 3 Pt; C to 1 Pt (×2)"}, "after": {"eV_against_the_top_on_the_structures_mesh": -0.13, "parting_Pt1–C10_Å": 3.31, "bonded": "Pt to 3 Pt; C to 1 Pt (×2)"}}, "at_the_top": {"bonds_to_the_slab_Å": {"Pt1–Pt(s)": [2.67, 2.67, 2.96], "C10–Pt(s)": [1.9], "C12–Pt(s)": [2.0]}, "own_bonds_Å": {"Pt1–C2": 2.1, "Pt1–C6": 2.1, "C10–O11": 1.16, "Pt1–C12": 2.01, "C12–O13": 1.18}, "bader_charge_e": 0.08, "bader_charges_e": {"Pt1": 0.32, "C2": -0.09, "C6": -0.09, "C10": 0.98, "O11": -1.07, "C12": 0.94, "O13": -1.06}, "work_function_eV": {"clean": 5.95, "with_it": 5.72}, "d_band_centre_of_the_bonded_atoms_when_clean_eV": -2.18, "largest_move_of_a_slab_atom_Å": 0.25, "wavenumbers_cm-1": "157i 28 46 48 53 64 77 93 111 167 178 203 227 252 388 397 434 457 491 502 528 769 791 825 829 1173 1202 1390 1399 1408 1417 1820 1947 2942 2944 3043 3047 3069 3073", "structure_Å": "Pt1 0.00 0.00 2.14; C2 -1.23 -0.71 3.68; H3 -1.49 0.10 4.37; H4 -2.13 -1.09 3.17; H5 -0.71 -1.52 4.21; C6 1.06 0.93 3.70; H7 0.39 1.59 4.25; H8 1.85 1.49 3.19; H9 1.48 0.16 4.35; C10 -1.53 2.06 2.14; O11 -1.83 2.47 3.18; C12 1.19 -1.62 2.22; O13 1.64 -2.24 3.12; Pt(s) -1.31 -0.79 -0.05; Pt(s) 1.35 -1.82 0.23; Pt(s) 1.13 1.02 -0.05; Pt(s) -1.52 2.04 0.25"}}, "run_times": ["a search for a fragment's poses with the learned potential PET-MAD (89 atoms): 1,714 s on 16 vCPUs (AMD EPYC).", "a search for a step's saddles with the learned potential PET-MAD (89 atoms): 2,128 s on 16 vCPUs (Intel Xeon).", "rev-vdW-DF2 search for a saddle and its ends in our DFT code, with the learned potential PET-MAD choosing the steps, 3 runs (89 atoms): 316 to 2,306 s each on 16 vCPUs (Intel Xeon).", "rev-vdW-DF2 relaxation of a slab in our DFT code (76 atoms): 85 s on 16 vCPUs (Intel Xeon).", "rev-vdW-DF2 single point on a slab in our DFT code, with a search for lower electronic states, 3 runs (76 to 89 atoms): 26 to 755 s each on 16 vCPUs (AMD EPYC, Intel Xeon).", "r²SCAN+rVV10 single point on a slab in our DFT code, with a search for lower electronic states, 2 runs (76 to 89 atoms): 201 to 259 s each on 16 vCPUs (AMD EPYC).", "optB88-vdW single point on a slab in our DFT code, with a search for lower electronic states, 2 runs (76 to 89 atoms): 106 to 124 s each on 16 vCPUs (AMD EPYC, Intel Xeon).", "RPBE single point on a slab in our DFT code, with a search for lower electronic states, 2 runs (76 to 89 atoms): 84 to 88 s each on 16 vCPUs (Intel Xeon).", "searches for saddles and their ends with a learned potential, and not DFT (89 atoms): 20 s on one shared H100.", "rev-vdW-DF2 force constants of an adsorbate by finite differences in our DFT code, 3 runs (89 atoms): 767 to 1,700 s each on 16 vCPUs (AMD EPYC, Intel Xeon)."]}